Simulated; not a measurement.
{"formula": "HoCo2In", "space_group": "Pmma", "property": "altermagnetism and spin splitting", "method": {"name": "r²SCAN", "program": "our DFT code", "known_error": "Its classing of a given order agreed with a second analysis for all 137 antiferromagnets in our tests, so it is as sure as the calculated order and structure."}, "notes": ["The class leaves out the moments of the 4f electrons that are held in the core, and so holds only while those have no order of their own.", "The remaining notes are on the crystal's structure and ground state.", "Ho is calculated as trivalent, with its 4f electrons held in the core, so their moment and levels are left out. Its PAW file is pslibrary's, regenerated with an added f projector that was set by agreement with VASP.", "r²SCAN puts the magnetic metals Cr, Fe and Co too low in energy beside many of their compounds, so one that has been made can seem unstable, most of all where that element is among its competing phases.", "r²SCAN can give a metal moments that are too large, or that the real one lacks, and can choose the wrong order."], "caution": "The crystal's structure or ground state is in some doubt; see the notes after the results.", "values": {"is_altermagnet_without_4f_moments": false, "largest_spin_moment_within_a_sphere_without_4f_moments_μB": 1.89, "best_other_order_less_best_altermagnet_meV_per_magnetic_atom": -232}, "structure": {"cell": {"a": 4.958, "b": 3.982, "c": 7.231}, "sites": [["Ho", "2e", 0.25, 0, 0.2882], ["Co", "2b", 0, 0.5, 0], ["Co", "2e", 0.25, 0, 0.9161], ["In", "2f", 0.25, 0.5, 0.6461]], "relaxed_in": "r²SCAN", "starting_structure": "a calculated one from the Materials Project"}, "ground_state": {"method": "r²SCAN", "program": "our DFT code", "energy_above_hull_meV_per_atom": 4, "magnetic_order_without_4f_moments": "antiferromagnetic", "kind_of_order_is_decided_in_this_method": false}, "notes_on_the_results": {"notes": ["In the calculated order, spins are parallel out to 6.36 Å, and opposed in all of the Co2–Co2 pairs at 6.51 Å and in none of the Co1–Co2 pairs at 6.54 Å. An element's sites are numbered as they come in the structure. The real crystal's pattern can be another.", "It isn't an altermagnet, since a translation takes one spin's atoms to the other's, which makes the two spins' bands the same at every k-point. Of the orders that were searched, the best altermagnet lies 232 meV per Co higher. That compares the best order of each sort on the structure and k-points of the search's rougher runs, and so leaves out what each gains by relaxing.", "The remaining notes are on the crystal's structure and ground state.", "The magnetic order is undecided, since the lowest states are too close to rank with confidence."]}}